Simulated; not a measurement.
{"series": "Core levels of the compounds MF3, as free molecules", "what_changes": "the central atom M", "about": "These values are gathered from the members' own records, and the series may have further members that aren't given here. A pair of members is compared in the methods that have both. The methods disagree on it if two put it in opposite orders, each by more than any stated margin, and it's otherwise too close to tell if one is within that margin. Signs are counted likewise. A percentage is null where the mean size is within the margin. Agreement between methods doesn't show that they're right.", "quantities": [{"quantity": "F 1s binding energy from the vacuum level, in eV", "methods_and_checks": ["Plane-wave PAW DFT in VASP 6.6.1, as the difference of total energies with and without a core hole, corrected on a surface for the hole's periodic images. Each functional takes the same structure, which r²SCAN+rVV10 in our DFT code relaxed, mostly from a learned potential's proposal. Each element's binding energies are tied to one measured line, so the functionals' agreement on their size shows little, and it's their changes between members that test them. The runs have a frozen core, and on our test molecules r²SCAN's 2p shifts of Al, Si, P and S were on average 6 to 7% larger than all-electron PySCF's, by up to 0.6 eV, and some metals' were off by as large a share or more. A small shift whose initial- and final-state parts nearly cancel can be off by a larger one. A member with unlike atoms of an element gives the sort that its note names. Unless the quantity names an element, that atom can be of another element from one member to the next, as the one that binds comes first. Outside metals each face has its own zero, its vacuum level, so a change of binding energy between faces includes that of their potentials, and spectra wouldn't show it as it stands. Members can differ in their site and coverage, and their own records have the known errors."], "members": [{"member": "BF3", "note": "1s of F bonded to B", "r²SCAN": 694.81, "HSE06": 694.81, "RPBE": 694.62, "PBEsol": 694.79}, {"member": "NF3", "note": "1s of F bonded to N", "r²SCAN": 694.79, "HSE06": 694.85, "RPBE": 694.59, "PBEsol": 694.77}, {"member": "AlF3", "note": "1s of F bonded to Al; its sort is unchecked against measurements", "r²SCAN": 693.13, "HSE06": 693.1, "RPBE": 692.97, "PBEsol": 693.15}, {"member": "PF3", "note": "1s of F bonded to P", "r²SCAN": 694.11, "HSE06": 694.04, "RPBE": 693.9, "PBEsol": 694.07}, {"member": "ClF3", "note": "1s of F bonded to Cl; the mean of 2 at 692.35 and 1 at 694.77 in r²SCAN", "r²SCAN": 693.16, "HSE06": 693.11, "RPBE": 692.99, "PBEsol": 693.17}, {"member": "GaF3", "note": "1s of F bonded to Ga; its sort is unchecked against measurements", "r²SCAN": 692.77, "HSE06": 692.75, "RPBE": 692.63, "PBEsol": 692.83}, {"member": "BrF3", "note": "1s of F bonded to Br; the mean of 2 at 691.93 and 1 at 693.90 in r²SCAN", "r²SCAN": 692.59, "HSE06": 692.53, "RPBE": 692.43, "PBEsol": 692.61}], "agreement": {"margin": 0.1, "all methods": {"on_each_member's_sign": {"agree": 7, "disagree": 0}, "on_each_pair's_order": {"agree": 19, "disagree": 0, "too_close_to_tell": 2}}, "HSE06 against r²SCAN": {"on_each_member's_sign": {"agree": 7, "disagree": 0}, "on_each_pair's_order": {"agree": 19, "disagree": 0, "too_close_to_tell": 2}, "mean_difference": -0.0243, "mean_absolute_difference_as_percent_of_the_mean_size": 0.0, "mean_absolute_difference_in_changes_between_members_as_percent_of_their_mean_size": 4.6}, "RPBE against r²SCAN": {"on_each_member's_sign": {"agree": 7, "disagree": 0}, "on_each_pair's_order": {"agree": 19, "disagree": 0, "too_close_to_tell": 2}, "mean_difference": -0.176, "mean_absolute_difference_as_percent_of_the_mean_size": 0.0, "mean_absolute_difference_in_changes_between_members_as_percent_of_their_mean_size": 2.7}, "PBEsol against r²SCAN": {"on_each_member's_sign": {"agree": 7, "disagree": 0}, "on_each_pair's_order": {"agree": 19, "disagree": 0, "too_close_to_tell": 2}, "mean_difference": 0.00429, "mean_absolute_difference_as_percent_of_the_mean_size": 0.0, "mean_absolute_difference_in_changes_between_members_as_percent_of_their_mean_size": 3.6}}}]}